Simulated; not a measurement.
{"formula": "SbAs3Se6", "space_group": "P2_1/m", "property": "point defect", "of": {"defect": "interstitial Se"}, "method": {"name": "r²SCAN+rVV10 supercell at one k-point, searched from several starting structures in PBEsol, corrected for its size, and set against HSE06's band edges", "program": "VASP 6.6.1, with our DFT code for the band edges and the permittivity, and pydefect 0.10.1 for the correction", "known_error": "This sort of defect wasn't checked systematically, but donors' levels deeper than 0.1 eV were 0.4 eV from measured ones on average, and anion vacancies' 0.6 eV; formation energies were 0.5 eV off for Schottky and Frenkel pairs, nearly all in halides, and a like calculation of neutral oxygen vacancies was 0.8 eV off."}, "notes": ["Charges from +2 to −2 were calculated, in a supercell of 60 atoms whose images lie 11.4 Å apart. There, at one mean-value k-point, away from Γ, VASP relaxed 16 defect structures with PBEsol, and then, with r²SCAN+rVV10, the best at each charge that the defect held. A relaxation stops, often at its first step in the second functional, once it is predicted to gain under 4 meV more in the first or 8 meV in the second, and that gain is counted. One that runs out of steps may have up to 50 meV left. The size correction (after Kumagai and Oba) uses a static permittivity of 16 to 118 by axis.", "Each charge's spin was chosen in PBEsol, at a k-point that splits degenerate levels, so a higher one may be the true one. Only its likeliest places were calculated, so a lower one may have been missed. Only the nearest neighbours are listed, so longer bonds may be left out.", "The remaining notes are on the crystal's structure and ground state.", "Without spin–orbit coupling, a narrow gap in r²SCAN+rVV10 of a compound of Sb, Te, Hg or Tl can be too wide as well as too narrow."], "caution": "Some of these results are doubtful; see the notes after them.", "structure": {"cell": {"a": 11.642, "b": 3.809, "c": 12.126, "beta": 107.32}, "sites": [["Sb", "2e", 0.1679, 0.25, 0.4781], ["As", "2e", 0.3645, 0.25, 0.947], ["As", "2e", 0.5882, 0.25, 0.6299], ["As", "2e", 0.9143, 0.25, 0.1488], ["Se", "2e", 0.14, 0.25, 0.9928], ["Se", "2e", 0.2532, 0.25, 0.2959], ["Se", "2e", 0.5602, 0.25, 0.8944], ["Se", "2e", 0.6041, 0.25, 0.437], ["Se", "2e", 0.7385, 0.25, 0.2149], ["Se", "2e", 0.984, 0.25, 0.6312]], "relaxed_in": "r²SCAN+rVV10", "starting_structure": "a calculated one from the Alexandria database"}, "values": {"host_band_gap_eV": 0.94, "stable_charges": [2, 0, -2], "transition_levels": [{"charges": "+2/0", "above_valence_band_eV": 0.52, "below_conduction_band_eV": 0.43}, {"charges": "0/-2", "above_valence_band_eV": 0.73, "below_conduction_band_eV": 0.22}], "formation_energy_with_fermi_level_at_valence_band_top_eV": {"+2": 0.51, "+1": 1.15, "0": 1.55, "-1": 2.52, "-2": 3.0}, "formation_energy_with_fermi_level_in_mid_gap_eV": 1.46, "growth_for_these_energies": {"favours_the_defect": "most", "chemical_potentials_from_elements_at_0_K_eV": {"Se": -0.01}, "in_equilibrium_with": ["the phases into which the crystal would decompose, in its place", "solid As₂Se₃ from the Materials Project", "solid SbSe₂ (structure by analogy)"]}, "opposite_growth": {"chemical_potentials_from_elements_at_0_K_eV": {"Se": -0.23}, "in_equilibrium_with": ["the phases into which the crystal would decompose, in its place", "elemental As", "solid Sb₂Se₃ from the Materials Project"], "adds_to_formation_energy_eV": 0.22}, "capture_of_a_carrier": {"charge_before": -2, "captures": "hole", "zero_phonon_line_eV": 0.48, "relaxation_energy_eV": 0.27, "mean_phonon_energy_meV": 14, "huang_rhys_factor": 19.5, "classical_barrier_to_nonradiative_capture_eV": 0.04, "emission_peak_if_radiative_eV": null, "emission_width_at_300_K_eV": null}}, "ground_state": {"method": "r²SCAN+rVV10", "program": "our DFT code", "energy_above_hull_meV_per_atom": 27, "magnetic_order": "none"}, "notes_on_the_results": {"notes": ["Aligned by the mean electrostatic potential, HSE06's valence-band top lies 0.15 eV below r²SCAN+rVV10's, and its conduction-band bottom 0.18 eV above r²SCAN+rVV10's, whose gap is 0.62 eV with the supercell's settings. These values leave out spin–orbit coupling, which narrows the ground state's gap by 0.02 eV. Unless it is said below, a deep level stays put while those edges move, so its depth changes by that edge's shift.", "The level (+2/0) takes more than one electron at once (negative U), and there the charge +1 lies 0.12 eV higher. The level (0/−2) takes more than one electron at once (negative U), and there the charge −1 lies 0.24 eV higher.", "At a charge of −2, it has 1 As at 2.39 Å and 2 Se at 2.82 to 2.91 Å. At a charge of 0, it has 1 Se at 2.32 Å and 1 As at 2.65 Å. At a charge of +2, it has 2 Se at 2.39 Å.", "These energies put the crystal 27 meV per atom above its competing phases of other formulas, which is within the functional's error, so it is taken as level with them, which narrows the chemical potentials' range or fixes them. From its element at 0 K, whatever else that would form, it costs 0.01 eV less.", "At a charge of −2 the defect can capture a hole from the valence-band top, which frees 0.48 eV. The atoms then move, by 5.8 amu^½ Å in mass-weighted distance, and give 0.27 eV to phonons, so the emission peaks at 0.21 eV. Of that relaxation, 0.04 eV is the correction for the cell's size, mostly for the ions' polarisation beyond it. The motion and its forces are only those within the cell. By the forces that set off that motion, the phonons' mean energy is 14 meV, and so the Huang–Rhys factor is 20. That makes the band 0.14 eV wide at half its height in the cold, and 0.28 eV at 300 K. The two states' parabolas cross 0.04 eV up, which is the classical barrier to capture without light. Any error in HSE06's gap passes into these energies. This capture is at the level (−1/−2), 0.48 eV above the valence-band top and 0.46 eV below the conduction-band bottom. That isn't among the levels above, since the state at a charge of −1 misses being stable by 0.24 eV where it comes nearest. In that state, with one unpaired electron and 38% of the atoms' spin on one Se, it has 1 As at 2.55 Å and 3 Se at 2.63 to 3.09 Å. Stiff modes rule the phonons' mean energy, so the Huang–Rhys factor is a lower bound. By these energies so much of what the capture frees goes to phonons that it would hardly give light, so its peak and width are only for information. In our tests in GaN, this method's emission peaks were 0.15 to 0.9 eV too low.", "That near the conduction-band bottom, and at so high a charge, (0/−2) may not lie in the gap at all, given the error of the correction for the cell's size."]}, "run_times": {"this_property": ["Our DFT code, r²SCAN single point (20 atoms, 18 k-points): 13 s on 4 vCPUs (AMD EPYC).", "Our DFT code, r²SCAN single point (20 atoms, 72 k-points): 13 s on 16 vCPUs (AMD EPYC).", "Our DFT code, r²SCAN single point with band energies, 3 runs (20 atoms, 48 k-points): from 11 s (bands at 24 k-points) to 31 s (bands at 92 k-points) on 16 vCPUs (AMD EPYC), summing to 55 s.", "Our DFT code, r²SCAN single point with band energies (20 atoms, 42 k-points, bands at 4 k-points): 30 s on 4 vCPUs (AMD EPYC).", "Our DFT code, HSE06 single point with band energies (20 atoms, 36 k-points, bands at 5 k-points): 81 min on 32 vCPUs (AMD EPYC).", "Our DFT code, r²SCAN DFPT Γ-point phonons, permittivity and Born charges with their ground state (20 atoms, 72 k-points, further k-points of its own for the field's response): 9.3 min on 16 vCPUs (AMD EPYC).", "Our DFT code, r²SCAN DFPT Γ-point phonons with their ground state (20 atoms, 320 k-points): 11 min on 16 vCPUs (AMD EPYC).", "pydefect, finite-size charge corrections, 17 runs: 2 to 5 s each on 4 vCPUs (Intel Xeon), summing to 49 s.", "Its runs, timed or not, include those on the perfect crystal, and any on an element, but not those behind its hull of competing phases."]}}